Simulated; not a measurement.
{"series": "XPS lines: Interstitial H at the interface, for amorphous Al₂O₃ between electrodes, by the electrode", "what_changes": "the electrode. The atom with the hole differs too, as each member says", "about": "These values are gathered from the members' own records, and the series may have further members that aren't given here. A pair of members is compared in the methods that have both. The methods disagree on it if two put it in opposite orders, each by more than any stated margin, and it's otherwise too close to tell if one is within that margin. Signs are counted likewise. A percentage is null where the mean size is within the margin. Agreement between methods doesn't show that they're right.", "quantities": [{"quantity": "the change that the defect makes in an atom's O 1s binding energy, in eV", "methods_and_checks": ["XPS binding energies by ΔSCF in VASP 6.6.1, with plane waves to 420 eV and PAW potentials, in the meta-GGA r²SCAN, the meta-GGA LAK and the GGA PBEsol, each self-consistent. A binding energy is the total energy with one core electron taken from one atom, less the ground state's, with the atoms held. The valence electrons relax about the hole. The hole is spherical and has no spin, and the other core electrons are frozen, so there are no multiplets, spin–orbit splittings, satellites or widths. The structures were relaxed beforehand in our DFT code's r²SCAN. The runs have the one k-point (¼, ¼, 0), 0.2 eV of Gaussian smearing and no spin. The electron goes to the Fermi level, so the cell stays neutral. The hole's periodic images are removed by this study's own model of a Gaussian charge between grounded plates, with the oxide's calculated optical permittivity. The metal's electrons screen the hole, partly on its own atom, whose gain is counted in the bands within about 1 eV of the Fermi level. Holes are made only in the metal and within about 5.5 Å of it, since in so small a cell a further one and its images can pull the oxide's conduction band down to the Fermi level. The defect has the lowest form that a search found near its site, from starts that were built by rule or proposed by learned potentials. It's named as it was built, and its bonds show what it became. Only a few of the added and near atoms have a hole. Most near ones were picked for a bond to an added atom or for the largest change of their potential in our DFT code, so they aren't typical. The Fermi level sets its charge. Its own images are removed by that model too, with the static permittivity and a charge that is fitted to the far atoms' levels. Each binding energy is calculated as a difference from the same line in a gas, and put on an absolute scale by the measured O 1s at 539.9 eV in H₂O (as given in Huang, J. Chem. Theory Comput., 20, 7990, 2024). A shift uses no measured value. Against measurements, this study's HSE06 values (r²SCAN's at metals) were off on average by 0.32 eV (28.4%) in 55 shifts of atoms at interfaces or defects (with the right sign in 50 of the 51 of 0.3 eV or more), 0.33 eV (12.1%) in 16 shifts between layers (with the right sign in 16 of the 16 of 0.3 eV or more) and 0.42 eV (42% of a typical shift of 1 eV) in 38 lines counted from another element's or from a metal's Fermi level. Our marks are 25% with nine right signs in ten for each of the first two groups, and 0.5 eV for the third. By those, the first misses. Without GeO₂'s values, whose miss led us to change Ge's PAW file, the first group was 0.29 eV (26.6%) off, and the first misses. 49 more measured values have no calculated one. A measured peak's assignment to a bonding is itself often inferred, and some were measured on another shell, as Ga's and Ge's 3d. Of the shifts in the first two groups, O's 12 were 0.50 eV (32.1%) off. As a test of the frozen core, HSE06's shifts between gas molecules were set against all-electron ΔSCF in PySCF: O 1s was, on average over 15 shifts, 0.02 eV (1%) off. Each value is one atom's, in one small model, and atoms of one bonding differ by a few tenths of an eV in a glass. The core is frozen but for the hole."], "members": [{"member": "Mo(110) with 6.2 more O per nm²: interstitial H, 1.1 Å outside the electrode's outer plane at interface 1: O216, 2.9 Å from the defect's centre, with bonds to three Mo and one Al", "r²SCAN": -0.06, "LAK": -0.06, "PBEsol": -0.06}, {"member": "TiN(001) with 5.2 more O per nm²: interstitial H, 2.5 Å into the amorphous Al₂O₃ from the electrode's outer plane at interface 1: O305, bonded to the added H, with bonds to three Al and one H", "r²SCAN": 2.29, "LAK": 2.37, "PBEsol": 2.13}], "agreement": {"margin": 0.1, "all methods": {"on_each_member's_sign": {"agree": 1, "disagree": 0, "too_close_to_tell": 1}, "on_each_pair's_order": {"agree": 1, "disagree": 0}}, "LAK against r²SCAN": {"on_each_member's_sign": {"agree": 1, "disagree": 0, "too_close_to_tell": 1}, "on_each_pair's_order": {"agree": 1, "disagree": 0}, "mean_difference": 0.04, "mean_absolute_difference_as_percent_of_the_mean_size": 3.4, "mean_absolute_difference_in_changes_between_members_as_percent_of_their_mean_size": 3.4}, "PBEsol against r²SCAN": {"on_each_member's_sign": {"agree": 1, "disagree": 0, "too_close_to_tell": 1}, "on_each_pair's_order": {"agree": 1, "disagree": 0}, "mean_difference": -0.08, "mean_absolute_difference_as_percent_of_the_mean_size": 6.8, "mean_absolute_difference_in_changes_between_members_as_percent_of_their_mean_size": 6.8}}}]}